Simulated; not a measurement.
{"formula": "La4Pt3Au", "space_group": "Pmm2", "property": "plasma frequency and Fermi velocity", "method": {"name": "r²SCAN", "program": "The DFT code and BoltzTraP2 26.3.1", "known_error": "In our tests on 28 metals, its plasma frequencies missed the measured ones by 13% in the median and were mostly too high, most of all in the magnets Fe and FeSn, at 1.7 and 2.6 times the measured."}, "notes": ["BoltzTraP2 interpolated the bands from 441 irreducible k-points. The sums over the Fermi surface are at 300 K, without spin–orbit coupling. The plasma frequency is Drude's, unscreened. All electrons are taken to have one mean free path λ, which isn't calculated. Correlations that make electrons heavier are left out."], "structure": {"cell": {"a": 4.001, "b": 4.636, "c": 11.161}, "sites": [["La", "1a", 0, 0, 0], ["La", "1b", 0, 0.5, 0.2784], ["La", "1c", 0.5, 0, 0.5002], ["La", "1d", 0.5, 0.5, 0.7625], ["Pt", "1a", 0, 0, 0.7288], ["Pt", "1b", 0, 0.5, 0.5441], ["Pt", "1c", 0.5, 0, 0.2264], ["Au", "1d", 0.5, 0.5, 0.0483]], "relaxed_in": "r²SCAN", "starting_structure": "a calculated one from the Alexandria database"}, "values": {"plasma_frequency_eV": 4.62, "rms_fermi_velocity_1e5_m_per_s": 5.21, "resistivity_times_mean_free_path_1e-16_ohm_m2": 12.7, "lowest_plasma_frequency_eV": 3.62, "highest_plasma_frequency_eV": 5.53, "resistivity_times_mean_free_path_along_best_axis_1e-16_ohm_m2": 9.05, "resistivity_times_mean_free_path_along_worst_axis_1e-16_ohm_m2": 20.9}, "ground_state": {"method": "r²SCAN", "program": "dft", "energy_above_hull_meV_per_atom": 5, "magnetic_order": "none"}, "notes_on_the_results": {"notes": ["The plasma frequency is 5.53 eV along b, 4.50 along a and 3.62 along c, with a root mean square of 4.62. On their own k-mesh, these sums have 0.78 states per eV and atom at the Fermi level.", "The resistivity times λ is 9.05 × 10⁻¹⁶ Ω m² along b, 12.8 along a and 20.9 along c, with a harmonic mean of 12.7."]}, "run_times": {"this_property": ["r²SCAN single point with band energies (8 atoms, 210 k-points, bands at 72 k-points): 37 s on 4 vCPUs (AMD EPYC).", "r²SCAN single point with band energies, 4 runs (8 atoms, 210 k-points): from 15 s (bands at 177 k-points) to 36 s (bands at 320 k-points) on 16 vCPUs (AMD EPYC), summing to 1.9 min.", "BoltzTraP2, band interpolation and Boltzmann transport, 3 runs (8 atoms, 8 bands): from 5 s (72 irreducible k-points) to 7 s (441 irreducible k-points) on 4 vCPUs, summing to 18 s.", "Together these used 34 vCPU-minutes."]}}